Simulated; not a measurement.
{"formula": "NbCoRhPd", "space_group": "Pmmm", "property": "orbital make-up of the electronic states", "method": {"name": "r²SCAN, with Löwdin's projections of the states", "program": "our DFT code", "known_error": "In our tests on 61 crystals, our DFT code and VASP agreed within 0.05 eV on a centre and 1 point on a share nine times in ten, but another choice of orbitals often changes a share by 10 to 60% of itself, and typically moves a centre by 0.1 eV, or by 0.3 for an early metal's d and 0.7 for a metal's p."}, "notes": ["Our DFT code projects the states on free atoms' orbitals, made orthogonal by Löwdin's method, and our own script averages over energy, so counts and shares are approximate.", "A shell's centre is the mean energy of the middle 80% of its filled states, over all its element's atoms, and its marks are the means around their 10% and 90% points. Its count includes its share of the bonds, so a formally empty shell has one too.", "Energies are from the Fermi level, and states are counted down to −12 eV, or −17 for Nb 4d. A shell may have gaps between its marks, so its centre is a mean and needn't be a level. Weight in a distant band can pull a mark far out, and the centre too.", "Densities of states are of both spins, and are converged to about 5%, except beside narrow peaks and in dips. Those at the Fermi level are averaged over about 0.1 eV, so beside a steep edge they take in its tail.", "The rest of the states lies in shells that aren't named, such as most elements' outer s, or in no orbital, as between the atoms. Most metals' empty p shells aren't projected on, so their neighbours' counts and shares take in part of that weight.", "The remaining notes are on the crystal's structure and ground state.", "r²SCAN puts the magnetic metals Cr, Fe and Co too low in energy beside many of their compounds, so one that has been made can seem unstable, most of all where that element is among its competing phases.", "r²SCAN can give a metal moments that are too large, or that the real one lacks, and can choose the wrong order."], "structure": {"cell": {"a": 3.748, "b": 3.827, "c": 3.926}, "sites": [["Nb", "1a", 0, 0, 0], ["Co", "1d", 0.5, 0, 0.5], ["Rh", "1f", 0.5, 0.5, 0], ["Pd", "1g", 0, 0.5, 0.5]], "relaxed_in": "r²SCAN", "starting_structure": "a calculated one from the Alexandria database"}, "values": {"filled_shells": {"Nb 4d": {"electrons_per_atom": 4.1, "centre_eV": -3.26, "lower_mark_eV": -5.6, "upper_mark_eV": -0.8}, "Co 3d": {"electrons_per_atom": 7.7, "centre_eV": -2.19, "lower_mark_eV": -4.4, "upper_mark_eV": -0.7}, "Rh 4d": {"electrons_per_atom": 8.3, "centre_eV": -3.17, "lower_mark_eV": -5.3, "upper_mark_eV": -1.2}, "Pd 4d": {"electrons_per_atom": 9.1, "centre_eV": -4.06, "lower_mark_eV": -5.5, "upper_mark_eV": -1.8}}, "states_at_the_fermi_level_per_eV_per_atom": 0.4, "mean_states_per_eV_per_atom_in_ranges_from_the_fermi_level": {"−1.5 to 0 eV": 0.94, "−0.3 to 0 eV": 0.35, "0 to 0.3 eV": 0.36, "0 to 1.5 eV": 0.96}, "shares_at_the_fermi_level_percent": {"Co 3d": 32, "Nb 4d": 29, "Rh 4d": 16, "Pd 4d": 13, "the rest": 10}, "states_at_the_fermi_level_per_eV_per_atom_of_its_element": {"Nb 4d": 0.47, "Co 3d": 0.51, "Rh 4d": 0.25, "Pd 4d": 0.2}}, "ground_state": {"method": "r²SCAN", "program": "our DFT code", "energy_above_hull_meV_per_atom": 64, "magnetic_order": "antiferromagnetic"}, "notes_on_the_results": {"notes": ["Within 1.5 eV of the Fermi level the density of states, per eV and atom and averaged over about 0.1 eV, is highest (1.57) at +0.95 eV. Within 1.5 eV of the Fermi level it is lowest (0.31) at −0.15 eV."]}, "run_times": {"this_property": ["Our DFT code, r²SCAN single point with density of states (8 atoms, 450 k-points, 2,754-point k-mesh for the density of states, spin-polarised): 30 s on 16 vCPUs (AMD EPYC)."]}}